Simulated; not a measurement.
{"formula": "Zn2SeS", "space_group": "P3m1", "property": "elastic stiffness", "method": {"name": "r²SCAN, from the stresses under strains of about 1% with the atoms relaxed, at 0 K", "program": "dft", "known_error": "In our tests of r²SCAN on semiconductors and insulators without moments, the bulk modulus was typically 6% from the measured one (167 crystals), and the shear modulus 4%, mostly too high (57)."}, "notes": ["The constants are the independent ones, in Voigt's notation, with x along a and y in the plane of a and b.", "The first three moduli are a polycrystal's, as Hill's means of Reuss's and Voigt's bounds, and they give the sound speeds and the Debye temperature. The hydrostatic bulk modulus is a single crystal's, in the limit of zero pressure. The minimum conductivity is Cahill's estimate of what vibrations alone would carry in the same solid fully disordered, at high temperature, and isn't the crystal's.", "An elastically stable crystal can still have unstable vibrations.", "The remaining notes are on the crystal's structure and ground state.", "The gap in r²SCAN is typically 20 to 30% too narrow, by our tests."], "caution": "The crystal's structure or ground state is in some doubt; see the notes after the results.", "values": {"bulk_modulus_GPa": 70.7, "shear_modulus_GPa": 32.0, "young_modulus_GPa": 83.5, "poisson_ratio": 0.3, "elastically_stable": true, "elastic_constants_GPa": {"C11": 116, "C12": 52.9, "C13": 40.3, "C33": 139, "C44": 26.8, "C14": -0.8}, "density_g_per_cm3": 4.75, "hydrostatic_bulk_modulus_GPa": 70.7, "bulk_modulus_bounds_GPa": [70.7, 70.8], "shear_modulus_bounds_GPa": [31.3, 32.8], "universal_anisotropy_index": 0.23, "bulk_over_shear_modulus": 2.21, "young_moduli_along_x_y_z_GPa": [87.6, 87.6, 119], "linear_compressibilities_along_x_y_z_per_TPa": [4.88, 4.88, 4.38], "longitudinal_sound_speed_km_per_s": 4.89, "transverse_sound_speed_km_per_s": 2.6, "mean_sound_speed_km_per_s": 2.9, "debye_temperature_K": 313, "minimum_lattice_thermal_conductivity_W_per_m_K": 0.73}, "structure": {"cell": {"a": 3.903, "c": 6.411}, "sites": [["Zn", "1a", 0, 0, 0], ["Zn", "1b", "1/3", "2/3", 0.4775], ["Se", "1a", 0, 0, 0.6166], ["S", "1b", "1/3", "2/3", 0.1136]], "relaxed_in": "r²SCAN", "starting_structure": "a calculated one from the Open Quantum Materials Database"}, "ground_state": {"method": "r²SCAN", "program": "dft", "energy_above_hull_meV_per_atom": 16, "magnetic_order": "none"}, "notes_on_the_results": {"notes": ["The remaining notes are on the crystal's structure and ground state.", "Another structure of this formula, one from the Materials Project in space group P-4m2, lies 6 meV per atom below the crystal."]}, "run_times": {"this_property": ["r²SCAN relaxation in a fixed cell for the elastic constants, 4 runs (4 atoms, 288 k-points, 4 steps): 17 to 18 s each on 4 vCPUs (AMD EPYC), summing to 71 s."]}}